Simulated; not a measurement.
{"formula": "Cs2Cu3PaCl12", "space_group": "R-3m", "property": "a calculation that gave no result", "of": {"calculation": "the spins' linear response", "settings": {"transition": "Curie", "functional": "r2SCAN"}}, "method": {"name": "the spins' linear response, for the crystal as relaxed in r²SCAN+U+rVV10 (U = 3 eV on Cu)", "program": "dft"}, "notes": ["The remaining notes are on the crystal's structure and ground state.", "Few compounds of Pa have been made, so a missing competing phase is likelier than usual.", "r²SCAN+U+rVV10 can choose the wrong magnetic order, or give one to a crystal that really has none."], "caution": "The crystal's structure or ground state is in some doubt; see the notes after the results.", "structure": {"cell": {"a": 8.611, "c": 25.989}, "sites": [["Cs", "6c", 0, 0, 0.4173], ["Cu", "9d", 0.5, 0, 0.5], ["Pa", "3a", 0, 0, 0], ["Cl", "18h", 0.1311, 0.8689, 0.1786], ["Cl", "18h", 0.1429, 0.8571, 0.9457]], "relaxed_in": "r²SCAN+U+rVV10 (U = 3 eV on Cu)", "starting_structure": "a calculated one from the Alexandria database"}, "ground_state": {"method": "r²SCAN+U+rVV10", "program": "dft", "energy_above_hull_meV_per_atom": 78, "magnetic_order": "ferrimagnetic"}, "notes_on_the_results": {"notes": ["The calculation in r²SCAN gave no ordering temperature. The response leaves out the U with which the crystal was relaxed. The response couldn't be completed, as happens where a moment dies on the finer mesh or the state is unstable, so there are no values.", "The remaining notes are on the crystal's structure and ground state.", "In its magnetic order, a distortion strains the crystal by up to 0.4% and shifts atoms by up to 0.05 Å, which is averaged out in the structure that is given.", "The crystal comes out as a metal with its U, which suits insulators: a U favours moments, and an order of charges or orbitals that would open a gap can be missed.", "Spin–orbit coupling takes the ground state's density of states at the Fermi level from 0.09 to 0.18 per eV per atom."]}, "run_times": {"this_calculation": ["r²SCAN single point (18 atoms, 30 k-points, spin-polarised, light settings): 16 s on 16 vCPUs (Intel Xeon).", "r²SCAN single point with exchange couplings, stopped by an error (18 atoms, 180 k-points, spin-polarised): 7.3 min on 32 vCPUs (Intel Xeon).", "Together these used 4.0 vCPU-hours."]}}